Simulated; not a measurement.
{"formula": "Ba3Sn2Sb4", "space_group": "C2/m", "property": "relaxed structure and formation energy", "method": {"name": "r²SCAN+rVV10", "program": "dft"}, "notes": ["The values with spin–orbit coupling rest on a further run, with no atom moved. All the others leave it out.", "The hull is built from a list of measured and predicted phases of these elements, in the same method. Most of those were relaxed by a learned potential and then loosely by DFT, which in a few left the potential's cell as it was.", "The states at the Fermi level are averaged over about 0.1 eV.", "A label such as Ba1 counts that element's sites, in the structure's order.", "The formation energy is relative to bcc Ba, grey Sn and rhombohedral Sb."], "values": {"formation_energy_eV_per_atom": -0.827, "energy_above_hull_meV_per_atom": 41, "cohesive_energy_eV_per_atom": 3.58, "band_gap_eV": 0.0, "states_at_fermi_level_per_eV_per_atom": 0.21, "unenhanced_sommerfeld_coefficient_mJ_per_K2_per_mol_of_atoms": 0.5, "density_g_per_cm3": 5.72, "volume_Å3_per_atom": 36.65, "magnetic_order": "none", "formation_energy_with_spin_orbit_eV_per_atom": -0.828, "band_gap_with_spin_orbit_eV": 0.0, "states_at_fermi_level_with_spin_orbit_per_eV_per_atom": 0.21, "dimensions_of_bonding": 3, "is_polar": false, "nearest_neighbours_Å": {"Sb–Sb": 2.92, "Sn–Sb": 2.92, "Ba–Sb": 3.54}, "neighbours": {"Ba1": "6 Sb (4 at 3.58 and 2 at 3.77 Å) and 4 Sn at 3.67 Å", "Ba2": "7 Sb at 3.54 to 3.65 Å", "Sn": "4 Sb (1 at 2.92, 2 at 3.02 and 1 at 3.26 Å) and 2 Ba at 3.67 Å [3 more Ba at 4.31 to 4.32 Å]", "Sb1": "3 Sn (1 at 2.92 and 2 at 3.02 Å) and 4 Ba (1 at 3.54, 2 at 3.65 and 1 at 3.77 Å)", "Sb2": "1 Sb at 2.92 Å, 1 Sn at 3.26 Å and 6 Ba (4 at 3.58 and 2 at 3.64 Å)"}, "shortest_distances_of_other_pairs_Å": {"Sn–Sn": 3.92}, "lowest_mixture_of_other_formulas": [{"formula": "Ba5Sn2Sb6", "space_group": "Pbam", "share_of_atoms": 0.481, "formation_energy_eV_per_atom": -0.99, "structure_is_by_analogy": true}, {"formula": "Ba2Sb3", "space_group": "P2_1/c", "share_of_atoms": 0.37, "formation_energy_eV_per_atom": -1.057, "structure_is_from": "the Materials Project"}, {"formula": "Sn", "share_of_atoms": 0.148}], "energy_above_that_mixture_meV_per_atom": 41}, "structure": {"cell": {"a": 16.934, "b": 4.951, "c": 8.103, "beta": 103.8}, "sites": [["Ba", "2a", 0, 0, 0], ["Ba", "4i", 0.1329, 0, 0.5608], ["Sn", "4i", 0.3389, 0, 0.9934], ["Sb", "4i", 0.2239, 0, 0.2102], ["Sb", "4i", 0.4955, 0, 0.3175]], "relaxed_in": "r²SCAN+rVV10", "before_relaxation": {"source": "a calculated one from the Alexandria database", "space_group": "C2/m", "cell": {"a": 17.191, "b": 5.021, "c": 8.186, "beta": 104.45}, "sites": [["Ba", "2a", 0, 0, 0], ["Ba", "4i", 0.1325, 0, 0.5605], ["Sn", "4i", 0.3369, 0, 0.9959], ["Sb", "4i", 0.2224, 0, 0.2124], ["Sb", "4i", 0.4929, 0, 0.3148]]}}, "notes_on_the_results": {"notes": ["DFT reaches this structure both by itself and after a learned potential has taken the relaxation's first steps. No distortion of lower symmetry was looked for, except any that an order of spins or orbitals brings, so the crystal may be unstable against one.", "Another structure of this formula, one built by analogy with a form of Ba₃Si₂As₄, in space group C2/c, lies 36 meV per atom below the crystal. That structure has a formation energy of −0.863 eV per atom and 39.3 Å³ per atom, and is listed with 18 atoms in its primitive cell. On its own mesh of k-points, that structure's gap is 0.5 eV in r²SCAN+rVV10 (a full calculation, which looks between those k-points, may find it up to 1 eV narrower, or closed).", "No moments survive from a start with parallel spins.", "It has no gap, as the valence and conduction bands overlap, by at least 0.44 eV.", "With spin–orbit coupling it has no gap, as the valence and conduction bands overlap by at least 0.44 eV. Without it there is none, as they overlap by at least 0.44 eV. The two overlaps come from different k-points, so a change in them needn't all be the coupling's."], "on_the_method": {"known_error": "On compounds with a large volume per atom in our tests, it missed measured formation enthalpies by 0.06 eV per atom and volumes by 1.7% on average. Its competing phases and elements may have used any of our builds. Put on one zero, their energies agreed within 0.13 meV per atom in nine of ten, but about one magnetic run in fifty ended in another state."}}, "run_times": {"relaxation_and_ground_state": ["The learned potential PET-MAD, first guess at the structure, which DFT may not use (9 atoms): 13 s on 4 vCPUs (AMD EPYC).", "r²SCAN+rVV10 single point, 3 runs (9 atoms): from 15 s (120 k-points, light settings) to 20 s (36 k-points, spin-polarised) on 4 vCPUs (AMD EPYC), summing to 52 s.", "r²SCAN+rVV10 single point (9 atoms, 120 k-points, spin-polarised, light settings): 9 s on 16 vCPUs (AMD EPYC).", "r²SCAN+rVV10 relaxation, 3 runs (9 atoms): from 12 s (60 k-points, 5 steps) to 24 s (135 k-points, 9 steps) on 16 vCPUs (AMD EPYC), summing to 55 s.", "r²SCAN+rVV10 single point with band energies, 3 runs (9 atoms, 144 k-points): from 10 s (bands at 10 k-points) to 20 s (bands at 180 k-points) on 16 vCPUs (AMD EPYC), summing to 42 s.", "r²SCAN+rVV10 single point with density of states (9 atoms, 72 k-points, 576-point k-mesh for the density of states): 12 s on 16 vCPUs (AMD EPYC).", "r²SCAN+rVV10+SOC single point with density of states (9 atoms, 72 k-points, 576-point k-mesh for the density of states): 44 s on 16 vCPUs (AMD EPYC).", "r²SCAN+rVV10+SOC single point with band energies (9 atoms, 72 k-points, bands at 12 k-points): 20 s on 16 vCPUs (AMD EPYC).", "Together these used 53 vCPU-minutes."]}}